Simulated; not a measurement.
{"formula": "CaV3O8", "space_group": "C2/m", "property": "lattice thermal conductivity", "of": {"temperature_K": 300}, "method": {"name": "harmonic phonons by finite displacements in r²SCAN+U", "program": "Our DFT code for the forces and phonopy 4.13 for the interpolation, with our own scripts for the force constants and sums", "known_error": "In our tests of r²SCAN, 11 of 136 crystals with a measured structure had an imaginary mode, and in 7 crystals whose lowest mode was at 20i to 73i cm⁻¹, VASP's lay within 9 cm⁻¹ of it."}, "notes": ["Wavevectors q are in the reciprocal axes of the conventional cell.", "The remaining notes are on the crystal's structure and ground state.", "r²SCAN+U can choose the wrong magnetic order, or give one to a crystal that really has none.", "A U can give moments to a compound with one d electron that really has none, as it does the metal SrVO₃, and VO₂, whose ions really pair."], "caution": "Some of these results are doubtful; see the notes after them.", "values": {"conductivity_W_per_m_K": null}, "structure": {"cell": {"a": 8.387, "b": 5.614, "c": 6.78, "beta": 90.91}, "sites": [["Ca", "2a", 0, 0, 0], ["V", "2c", 0, 0, 0.5], ["V", "4i", 0.3629, 0, 0.726], ["O", "4i", 0.2172, 0, 0.5434], ["O", "4i", 0.2794, 0, 0.9427], ["O", "8j", 0.0237, 0.2402, 0.2903]], "relaxed_in": "r²SCAN+U (U = 1 eV on V)", "starting_structure": "a calculated one from the Open Quantum Materials Database"}, "ground_state": {"method": "r²SCAN+U", "program": "our DFT code", "energy_above_hull_meV_per_atom": 18, "magnetic_order": "ferromagnetic", "kind_of_order_is_decided_in_this_method": false}, "notes_on_the_results": {"notes": ["No conductivity was calculated, since the Boltzmann equation needs every phonon to be real.", "There are imaginary modes at 1 of the 6 wavevectors that were calculated. The lowest calculated mode is 32i cm⁻¹ at q = (1, 0, 1/2). It has 48% of its kinetic energy on Ca and 42% on O, and moves the atoms mostly along b. Ca moves furthest. So the crystal would distort at 0 K, unless zero-point motion prevents it. Heat can make such a structure stable, which harmonic phonons can't show.", "The remaining notes are on the crystal's structure and ground state.", "Learned potentials relaxed some other structures of this formula and put them higher, and DFT didn't calculate them, so one may still be lower.", "The magnetic order is undecided, since the lowest states are too close to rank with confidence.", "The gap depends on the order: in r²SCAN+U and on the same k-points, another state, with opposed spins and no net moment, has a gap that is 0.19 eV wider."]}, "run_times": {"this_property": ["Our DFT code, r²SCAN+U single point, 101 runs (spin-polarised): from 17 s (12 atoms, 384 k-points) to 1.9 min (24 atoms, 192 k-points) on 16 vCPUs (AMD EPYC), summing to 2.1 h.", "Our DFT code, PBEsol+U single point, 5 runs (12 atoms, spin-polarised): from 6 s (36 k-points, light settings) to 22 s (240 k-points) on 4 vCPUs (AMD EPYC), summing to 54 s.", "Our DFT code, PBEsol+U single point (12 atoms, 288 k-points, spin-polarised): 9 s on 16 vCPUs (AMD EPYC).", "Our DFT code, PBEsol+U search for the lowest filling of the orbitals, 2 runs (12 atoms, 18 k-points, spin-polarised, light settings): 5 to 46 s each on 4 vCPUs (AMD EPYC).", "Our DFT code, PBEsol+U relaxation (12 atoms, 128 k-points, spin-polarised, 7 steps): 16 s on 16 vCPUs (AMD EPYC).", "Our DFT code, PBEsol+U single point with band energies, 2 runs (12 atoms, 240 k-points, spin-polarised): 9 s (bands at 19 k-points) and 18 s (bands at 215 k-points) on 16 vCPUs (AMD EPYC).", "Our DFT code, PBEsol+U DFPT permittivity and Born charges with their ground state (12 atoms, 144 k-points, 576-point k-mesh for the field's response in a reduced basis, 1,152-point k-mesh for the sum of the electric susceptibility, spin-polarised): 5.1 min on 16 vCPUs (AMD EPYC).", "phonopy, phonon spectrum and thermal properties from given force constants (12 atoms): 3 s on 4 vCPUs (AMD EPYC).", "phonopy, phonon density of states from given force constants (12 atoms): 2 s on 4 vCPUs (AMD EPYC).", "Together these used 35 vCPU-hours."]}}